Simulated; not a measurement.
{"formula": "Cd4ZnO5", "space_group": "R3m", "property": "surface energy and band edges", "of": {"face": "(0 1 -1 2)", "terminations": ["Cd, with O at 0.30 Å, Cd at 0.58 Å, O at 0.88 Å, Cd at 1.17 Å, O at 1.47 Å, Cd at 1.75 Å and O at 2.05 Å beneath it as cut", "O, with Zn at 0.27 Å beneath it as cut"]}, "method": {"name": "r²SCAN on a slab", "program": "dft"}, "notes": ["The cut breaks 7.8 Cd–O (2.18 Å) and 3.9 Zn–O (2.08 Å) bonds per nm², for the two new faces together.", "The slab's two sides differ, so its energy and stress are their means, and any pair of numbers is in the order of the terminations.", "The slab is bare and stoichiometric. A learned potential (PET-OMat) chose its cut.", "The remaining notes are on the crystal's structure and ground state.", "The gap of an oxide of Zn, Cd, In or tetravalent Sn in r²SCAN is often half the real one."], "caution": "Some of these results are doubtful; see the notes after them.", "values": {"mean_surface_energy_J_per_m2": null, "ionisation_energy_eV": null, "electron_affinity_eV": null}, "structure": {"cell": {"a": 3.489, "c": 43.648}, "sites": [["Cd", "3a", 0, 0, 0], ["Cd", "3a", 0, 0, 0.1951], ["Cd", "3a", 0, 0, 0.4025], ["Cd", "3a", 0, 0, 0.5975], ["Zn", "3a", 0, 0, 0.7985], ["O", "3a", 0, 0, 0.0499], ["O", "3a", 0, 0, 0.245], ["O", "3a", 0, 0, 0.4529], ["O", "3a", 0, 0, 0.6475], ["O", "3a", 0, 0, 0.8428]], "relaxed_in": "r²SCAN", "starting_structure": "a calculated one from the Alexandria database", "slab": {"atoms": 60, "thickness_A": 18.0, "surface_cell": {"a": 3.49, "b": 14.69, "gamma": 90.0}}}, "ground_state": {"method": "r²SCAN", "program": "dft", "energy_above_hull_meV_per_atom": 110, "magnetic_order": "none"}, "notes_on_the_results": {"notes": ["As cut, the slab seems to have an electric field inside, from a polar cut or from charge that passes between its sides, and it wasn't relaxed. Another termination of this face needn't have one. Such a field tilts a slab's levels, and makes its energy depend on its thickness. So its figures are unreliable, and none is given as a value."], "on_the_method": {"known_error": "None applies, since it gives no value."}}, "run_times": {"this_property": ["The learned potential PET-OMat, first guess at the structure, which DFT may not use (10 atoms): 7 s on 4 vCPUs (Intel Xeon).", "The learned potential PET-OMat, screening and relaxations of candidate slabs, 4 runs (at most 128 atoms): from 1.8 min (1 face) to 4.6 min (14 faces) on 16 vCPUs, summing to 14 min.", "r²SCAN relaxation in a fixed cell, 5 runs (cell with vacuum): from 40 s (60 atoms, 8 k-points, 4 steps) to 4.4 min (60 atoms, 33 k-points, 10 steps) on 16 vCPUs (AMD EPYC), summing to 8.8 min.", "r²SCAN single point, 5 runs: from 20 s (10 atoms, 200 k-points) to 4.2 min (60 atoms, 10 k-points, cell with vacuum) on 4 vCPUs, summing to 8.4 min.", "r²SCAN single point, 19 runs: from 18 s (20 atoms, 120 k-points) to 7.5 min (120 atoms, 32 k-points, cell with vacuum) on 16 vCPUs (AMD EPYC), summing to 39 min.", "r²SCAN single point with band energies, 2 runs (cell with vacuum): 2.7 min (90 atoms, 10 k-points, bands at 17 k-points) and 4.3 min (60 atoms, 64 k-points, bands at 29 k-points) on 16 vCPUs (AMD EPYC).", "r²SCAN single point with band energies, 2 runs (10 atoms, bands at 1 k-point): 10 s (121 k-points) and 13 s (169 k-points) on 4 vCPUs (AMD EPYC).", "HSE06 single point (10 atoms, 121 k-points): 18 s on 16 vCPUs (Intel Xeon 6975P-C).", "HSE06 single point (60 atoms, 6 k-points, cell with vacuum): 4.3 min on 16 vCPUs (AMD EPYC).", "Together these used 20 vCPU-hours.", "These runs were for 6 cuts of its faces together."]}}